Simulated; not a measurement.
{"formula": "BaZrO3", "space_group": "Pm-3m", "property": "infrared spectrum", "method": {"name": "r²SCAN, from the harmonic vibrations at Γ and the Born charges", "program": "dft", "known_error": "In our tests of r²SCAN on 200 measured infrared and Raman lines of 41 crystals, half of the frequencies were within 1.6% and nine in ten within 7%, soft ones worst, but no intensity was compared with a measurement."}, "notes": ["By symmetry, the optical modes are 3T1u, seen in infrared spectra alone; and T2u, seen in neither.", "The lines are at their harmonic, transverse frequencies. Stability away from Γ wasn't calculated. Intensities are areas, averaged over directions and for a mole of the formula as it's written. A relative one has the largest as 100, and is null where symmetry forbids the line. Only the main shares of the kinetic energy are given.", "The remaining notes are on the crystal's structure and ground state.", "The gap in r²SCAN is typically 20 to 30% too narrow, by our tests."], "structure": {"cell": {"a": 4.205}, "sites": [["Ba", "1a", 0, 0, 0], ["Zr", "1b", 0.5, 0.5, 0.5], ["O", "3c", 0, 0.5, 0.5]], "relaxed_in": "r²SCAN", "starting_structure": "a calculated one from the Open Quantum Materials Database"}, "values": {"infrared_active_lines": 3, "strongest_line_cm-1": 198, "its_intensity_km_per_mol": 3336, "total_intensity_km_per_mol": 6864, "highest_polar_longitudinal_frequency_cm-1": 691, "lines": [{"frequency_cm-1": 104, "symmetry": "T1u", "relative_intensity": 41, "raman_active": false, "kinetic_energy": "Ba 45%, O 43%"}, {"frequency_cm-1": 198, "symmetry": "T1u", "relative_intensity": 100, "raman_active": false, "kinetic_energy": "Zr 54%, O 41%"}, {"frequency_cm-1": 199, "symmetry": "T2u", "relative_intensity": null, "raman_active": false, "kinetic_energy": "O 100%"}, {"frequency_cm-1": 495, "symmetry": "T1u", "relative_intensity": 65, "raman_active": false, "kinetic_energy": "O 99%", "motion": "stretches Zr–O"}]}, "measured": ["The measured highest infrared-active phonon that isn't an LO mode is 516 cm⁻¹, at room temperature, by infrared reflectivity, on a single crystal (Gim et al., arXiv:2206.14042, 2022).", "A measured frequency includes anharmonicity, which a harmonic one leaves out, and a mode that the measurement doesn't see can lie higher."], "ground_state": {"method": "r²SCAN", "program": "dft", "energy_above_hull_meV_per_atom": 0, "magnetic_order": "none"}, "notes_on_the_results": {"notes": ["Only a few kinds of bond are examined in naming a mode's motion, so it may also stretch others. The measured lines, matched by symmetry and order, are from Gim et al. (PMC9228820; at 300 K).", "The Born charges, as means over directions and each element's atoms, are 2.71 for Ba, 6.01 for Zr and −2.91 for O. A line's dipole needn't follow from the mean Born charges, since their principal values run from −4.73 to −2.00 for O. A flat surface's strongest phonon polariton, at which the permittivity is −1, lies at 650 cm⁻¹.", "The remaining notes are on the crystal's structure and ground state.", "The crystal's relaxation began in space group P4mm with 5 atoms in the primitive cell, and ended within 0.03 Å of the higher symmetry of space group Pm-3m."]}, "run_times": {"this_property": ["r²SCAN DFPT Γ-point phonons, permittivity and Born charges with their ground state (5 atoms, 128 k-points, 128-point k-mesh for the field's response in a reduced basis, 768-point k-mesh for the sum of the electric susceptibility): 50 s on 4 vCPUs (AMD EPYC)."]}}